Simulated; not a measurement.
{"formula": "Rb2LiScF6", "space_group": "Fm-3m", "property": "relaxed structure and formation energy", "method": {"name": "r²SCAN", "program": "dft", "known_error": "On oxides and halides in our tests, it missed measured formation enthalpies by 0.07 eV per atom and volumes by 1% on average. Its competing phases and elements may have used any of our builds. Put on one zero, their energies agreed within 0.13 meV per atom in nine of ten, but about one magnetic run in fifty ended in another state."}, "notes": ["A learned potential took the relaxation's first steps, and DFT finished it. No distortion of lower symmetry was looked for, except any that an order of spins or orbitals brings, so the crystal may be unstable against one.", "The hull is built from a list of measured and predicted phases of these elements, in the same method. Most of those were relaxed by a learned potential and then loosely by DFT, which in a few left the potential's cell as it was.", "In our tests the cohesive energies of 22 transition metals missed by 0.4 eV per atom on average, and a compound carries its elements' errors in proportion.", "The formation energy is relative to bcc Rb, bcc Li, hcp Sc (ferromagnetic in r²SCAN, unlike the real metal; the moments lower that metal by about 40 meV per Sc atom) and F₂ molecules.", "Our list of phases has no other structure of this formula, so none was compared.", "The relaxed crystal is itself among the listed phases, one from the Materials Project.", "The gap of a halide in r²SCAN is typically 25 to 35% too narrow, by our tests."], "values": {"formation_energy_eV_per_atom": -3.599, "energy_above_hull_meV_per_atom": 0, "cohesive_energy_eV_per_atom": 4.84, "band_gap_eV": 7.58, "gap_is_direct": true, "least_direct_gap_eV": 7.58, "density_g_per_cm3": 3.9, "volume_Å3_per_atom": 14.34, "magnetic_order": "none", "dimensions_of_bonding": 3, "is_polar": false, "nearest_neighbours_Å": {"Sc–F": 2.02, "Li–F": 2.13, "Rb–F": 2.94}, "neighbours": {"Rb": "12 F at 2.94 Å [RbF₁₂ cuboctahedron]", "Li": "6 F at 2.13 Å [LiF₆ octahedron]", "Sc": "6 F at 2.02 Å [ScF₆ octahedron]", "F": "1 Sc at 2.02 Å, 1 Li at 2.13 Å and 4 Rb at 2.94 Å"}, "shortest_distances_of_other_pairs_Å": {"Rb–Li": 3.6, "Rb–Sc": 3.6}, "lowest_mixture_of_other_formulas": [{"formula": "Rb2ScF5", "space_group": "C2/m", "share_of_atoms": 0.8, "formation_energy_eV_per_atom": -3.697, "structure_is_by_analogy": true}, {"formula": "LiF", "space_group": "Fm-3m", "share_of_atoms": 0.2, "formation_energy_eV_per_atom": -3.171, "structure_is_from": "the Materials Project"}], "energy_above_that_mixture_meV_per_atom": -7}, "structure": {"cell": {"a": 8.31}, "sites": [["Rb", "8c", 0.25, 0.25, 0.25], ["Li", "4a", 0, 0, 0], ["Sc", "4b", 0.5, 0.5, 0.5], ["F", "24e", 0.2563, 0, 0]], "relaxed_in": "r²SCAN", "before_relaxation": {"source": "a calculated one from the Materials Project", "space_group": "Fm-3m", "cell": {"a": 8.467}, "sites": [["Rb", "8c", 0.25, 0.25, 0.25], ["Li", "4a", 0, 0, 0], ["Sc", "4b", 0.5, 0.5, 0.5], ["F", "24e", 0.2581, 0, 0]]}}, "notes_on_the_results": {"notes": ["Through its 6 F, Li shares corners with 6 Sc. Through its 6 F, Sc shares corners with 6 Li. That count leaves out Rb.", "No moments survive from a start with parallel spins.", "The band gap is direct, at Γ."]}, "run_times": {"relaxation_and_ground_state": ["The learned potential PET-MAD, first guess at the structure, which DFT may not use (10 atoms): 11 s on 4 vCPUs (AMD EPYC).", "r²SCAN single point, 2 runs (10 atoms): 6 s (4×4×4 k-mesh, spin-polarised) and 8 s (7×7×7 k-mesh) on 4 vCPUs (Intel Xeon Platinum 8488C).", "r²SCAN relaxation (10 atoms, 4×4×4 k-mesh, 2 steps): 3 s on 4 vCPUs (AMD EPYC 9R45).", "r²SCAN single point with band energies, 2 runs (10 atoms, 4×4×4 k-mesh): 4 s (bands at 2 k-points) and 5 s (bands at 32 k-points) on 4 vCPUs.", "Together these used 2.5 vCPU-minutes."]}}